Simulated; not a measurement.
{"formula": "EuPt2As2", "space_group": "P4/nmm", "property": "electric field gradients and quadrupole couplings", "method": {"name": "r²SCAN", "program": "dft", "known_error": "In our tests on 74 crystals, none a known magnet or with a U, 83 quadrupole couplings lay typically 10% from the measured ones, but small ones can be far off, and in four salts with nearly degenerate d orbitals Fe's Mössbauer splittings were mostly 1.6 to 3 times too large."}, "notes": ["The gradients are for atoms at rest. Vzz is the tensor's principal value of largest size. A coupling is the size of eQVzz/h, for the isotope's tabulated quadrupole moment Q (Stone, IAEA, INDC(NDS)-0833, 2021). A site's number counts its element's sites in the structure's order.", "Spin–orbit coupling is left out, which can move the gradients at and beside Eu and Pt. In our tests it moved some heavy elements' by next to nothing, and Bi's in Bi₂Se₃ by over half.", "We haven't compared a gradient at Eu with measurement, so the known error doesn't cover it.", "The gradients are those of the magnetic state, whose order, uneven filling of the orbitals or slight distortion can give a site a gradient or an asymmetry that the structure's symmetry forbids. Where it makes a site's atoms differ, the largest is given. An NQR line leaves out the hyperfine field of that order, which would split it.", "The remaining notes are on the crystal's structure and ground state.", "r²SCAN puts Eu's filled 4f levels too high, which narrows the gap of a compound of divalent Eu or closes it, and its volume can be 5% too small.", "r²SCAN can choose the wrong magnetic order in a metal."], "caution": "Some of these results are doubtful; see the notes after them.", "values": {"sites": {"Eu": {"Vzz_1e21_V_per_m2": -1.43, "asymmetry": 0.06, "isotope": "151Eu", "quadrupole_coupling_size_MHz": 31.3, "highest_NQR_line_MHz": 9.38}, "Pt1": {"Vzz_1e21_V_per_m2": null}, "Pt2": {"Vzz_1e21_V_per_m2": null}, "As1": {"Vzz_1e21_V_per_m2": -7.15, "asymmetry": 0.01, "Vzz_axis": "along c", "isotope": "75As", "quadrupole_coupling_size_MHz": 53.8, "highest_NQR_line_MHz": 26.9}, "As2": {"Vzz_1e21_V_per_m2": 0.48, "asymmetry": 0.27, "Vzz_axis": "along c (towards a neighbouring Pt)", "isotope": "75As", "quadrupole_coupling_size_MHz": 3.61, "highest_NQR_line_MHz": 1.83}}}, "structure": {"origin_choice": 2, "cell": {"a": 4.464, "c": 9.817}, "sites": [["Eu", "2c", 0.25, 0.25, 0.2513], ["Pt", "2a", 0.75, 0.25, 0], ["Pt", "2c", 0.25, 0.25, 0.6186], ["As", "2b", 0.75, 0.25, 0.5], ["As", "2c", 0.25, 0.25, 0.8696]], "relaxed_in": "r²SCAN", "starting_structure": "a calculated one from the Materials Project"}, "ground_state": {"method": "r²SCAN", "program": "dft", "energy_above_hull_meV_per_atom": 70, "magnetic_order": "antiferromagnetic"}, "notes_on_the_results": {"notes": ["In 10²¹ V/m², Vzz comes out as −2.8 (asymmetry 0.07) at Pt1 and −2.57 (asymmetry 0.02) at Pt2. That isn't given as a value, since it's what is left of large parts that cancel, on which our codes have disagreed.", "At As2, a coarser mesh of k-points changes the gradient by 13%.", "By Löwdin's projections, As1's p orbital along the axis of Vzz holds 1.25 electrons, and the two across it 1.12 each on average; As2's p orbital along the axis of Vzz holds 1.17 electrons, and the two across it 1.20 each on average. These counts move charge from anions to cations, so they compare only between sites with like neighbours, and to about 0.03 electron. In our tests an imbalance of under 0.2 electron followed the gradient poorly.", "At Eu, a coarser mesh of k-points may change the gradient by up to a quarter, or by 0.04 × 10²¹ V/m² where it is small."]}, "run_times": {"this_property": ["r²SCAN single point with electric field gradients, 2 runs (20 atoms, spin-polarised): 59 s (256 k-points) and 80 s (490 k-points) on 16 vCPUs (AMD EPYC).", "r²SCAN single point (20 atoms, 256 k-points, spin-polarised): 91 s on 16 vCPUs (AMD EPYC).", "Together these used 61 vCPU-minutes."]}}